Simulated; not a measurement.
{"formula": "BaGe2", "space_group": "Pnma", "property": "point defect", "of": {"defect": "Al on Ge's site", "site": ["Ge", "4c", 0.422, 0.25, 0.5908]}, "method": {"name": "r²SCAN supercell at one k-point, searched from several starting structures in PBEsol, corrected for its size, and set against HSE06's band edges", "program": "VASP 6.6.1, with our DFT code for the band edges and the permittivity, and pydefect 0.10.1 for the correction", "known_error": "Twenty-four acceptors' levels were 0.26 eV from measured ones on average, and mostly too deep; formation energies were 0.5 eV off for Schottky and Frenkel pairs, nearly all in halides, and a like calculation of neutral oxygen vacancies was 0.8 eV off."}, "notes": ["Charges from +1 to −1 were calculated, in a supercell of 48 atoms whose images lie 11.5 Å apart. There, at one mean-value k-point, away from Γ, VASP relaxed twelve defect structures with PBEsol, and then, with r²SCAN, the best at each charge that the defect held. A relaxation stops, often at its first step in the second functional, once it is predicted to gain under 4 meV more in the first or 8 meV in the second, and that gain is counted. One that runs out of steps may have up to 50 meV left. The size correction (after Kumagai and Oba) uses a static permittivity of 18.2 to 19.6 by axis. Of three sites it is on the one that is lowest at a charge of −1, by 0.06 and 0.16 eV in PBEsol. Its other charges were started only there, and on another site its levels may differ.", "Only the nearest neighbours are listed, so longer bonds may be left out."], "caution": "Some of these results are doubtful; see the notes after them.", "values": {"host_band_gap_eV": 0.99, "stable_charges": [0, -1], "transition_levels": [{"charges": "0/-1", "above_valence_band_eV": 0.22, "below_conduction_band_eV": 0.78}], "formation_energy_with_fermi_level_at_valence_band_top_eV": {"0": 1.16, "-1": 1.38}, "formation_energy_with_fermi_level_in_mid_gap_eV": 0.88, "growth_for_these_energies": {"favours_the_defect": "most", "chemical_potentials_from_elements_at_0_K_eV": {"Al": -0.34, "Ge": -0.44}, "in_equilibrium_with": ["solid Ba₃Al₂Ge₄ (structure by analogy)"]}, "unpaired_electrons": {"0": 1, "-1": 0}}, "structure": {"cell": {"a": 9.181, "b": 6.844, "c": 11.704}, "sites": [["Ba", "4c", 0.0137, 0.25, 0.1918], ["Ba", "4c", 0.3457, 0.25, 0.9057], ["Ge", "4c", 0.1955, 0.25, 0.4608], ["Ge", "4c", 0.422, 0.25, 0.5908], ["Ge", "8d", 0.1933, 0.0647, 0.6482]], "relaxed_in": "r²SCAN", "starting_structure": "a calculated one from the Materials Project"}, "ground_state": {"method": "r²SCAN", "program": "our DFT code", "energy_above_hull_meV_per_atom": 0, "magnetic_order": "none"}, "notes_on_the_results": {"notes": ["Aligned by the mean electrostatic potential, HSE06's valence-band top lies 0.11 eV below r²SCAN's, and its conduction-band bottom 0.08 eV above r²SCAN's, whose gap is 0.80 eV with the supercell's settings. Unless it is said below, a deep level stays put while those edges move, so its depth changes by that edge's shift.", "At a charge of 0 the hole has a wide orbital made of the band's own states, so that hole's energy is counted from the valence-band top, and moves with it from r²SCAN to HSE06.", "At a charge of −1, it has 3 Ge at 2.60 to 2.64 Å, where Ge had 3 Ge at 2.54 to 2.58 Å. At a charge of 0, with one unpaired electron, it has 3 Ge at 2.61 to 2.70 Å, where Ge had 3 Ge at 2.54 to 2.58 Å.", "The following capture's numbers are only for information, and aren't settled, since a carrier has a wide orbital, which so small a cell confines. At a charge of 0 the defect can capture an electron from the conduction-band bottom, which frees 0.77 eV. The atoms then move, by 2.1 amu^½ Å in mass-weighted distance, and give 0.11 eV to phonons, so the emission peaks at 0.67 eV. Of that relaxation, 0.05 eV is the correction for the cell's size, mostly for the ions' polarisation beyond it. The motion and its forces are only those within the cell. They relax too little within the cell for the phonons' energy to be told from noise, but by a classical estimate the band is 0.18 eV wide at half its height at 300 K. As it came, that energy is 16 meV, for a Huang–Rhys factor of 6.8, which is only for information. The two states' parabolas cross 1.0 eV up, which is the classical barrier to capture without light. Any error in HSE06's gap passes into these energies.", "These further numbers aren't settled. A state at a charge of +1 isn't counted, since a carrier is too loosely held for this method to be trusted on its energy. If it is counted, then by r²SCAN's own states, at +1, 0 and −1, (+1/0) lies 0.03 eV above the valence-band top. A carrier in a wide orbital is counted from its band edge there, and moves with it from r²SCAN to HSE06. The energy of so spread a hole depends on the cell. At its one k-point, the perfect crystal's highest filled level lies 0.11 eV below the valence-band top.", "The remaining notes are on the crystal's structure and ground state.", "At its size, the gap in r²SCAN is typically 20 to 40% too narrow, by our tests, and can be under half the real one."]}, "run_times": {"this_property": ["Our DFT code, r²SCAN single point (24 atoms, 18 k-points): 90 s on 4 vCPUs (AMD EPYC 7R43).", "Our DFT code, HSE06 single point with band energies (24 atoms, 18 k-points, bands at 3 k-points): 4.5 min on 32 vCPUs (AMD EPYC).", "Our DFT code, r²SCAN single point with band energies (24 atoms, 32 k-points, bands at 4 k-points): 45 s on 4 vCPUs (Intel Xeon 6975P-C).", "Our DFT code, r²SCAN DFPT Γ-point phonons, permittivity and Born charges with their ground state (24 atoms, 36 k-points, further k-points of its own for the field's response): 10 min on 16 vCPUs (AMD EPYC).", "pydefect, finite-size charge corrections, 14 runs: 2 to 3 s each on 4 vCPUs (AMD EPYC), summing to 29 s.", "Its runs, timed or not, include those on the perfect crystal, and any on an element, but not those behind its hull of competing phases."]}}